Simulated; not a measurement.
{"formula": "K2Mo2O5(C2O4)2·2H2O", "space_group": "P2_1/c", "property": "electric field gradients and quadrupole couplings", "method": {"name": "r²SCAN+U+rVV10 (U = 2.7 eV on Mo)", "program": "dft", "known_error": "In our tests on 74 crystals, none a known magnet or with a U, 83 quadrupole couplings lay typically 10% from the measured ones, but small ones can be far off, and in four salts with nearly degenerate d orbitals Fe's Mössbauer splittings were mostly 1.6 to 3 times too large."}, "notes": ["The gradients are for atoms at rest. Vzz is the tensor's principal value of largest size. A coupling is the size of eQVzz/h, for the isotope's tabulated quadrupole moment Q (Stone, IAEA, INDC(NDS)-0833, 2021). A site's number counts its element's sites in the structure's order.", "Our tests had no ²H. Where water or a CH₃, NH₃ or NH₄ group turns, a measured coupling is an average, and can be far smaller.", "The remaining notes are on the crystal's structure and ground state.", "In our tests on oxides, the gap in r²SCAN with a U missed measured ones by 0.5 eV on average, and was about as often too wide as too narrow."], "caution": "Some of these results are doubtful; see the notes after them.", "values": {"sites": {"K": {"Vzz_1e21_V_per_m2": 0.99, "asymmetry": 0.78, "Vzz_axis": "at 82° to its shortest bond (to O)", "isotope": "39K", "quadrupole_coupling_size_MHz": 1.45, "highest_NQR_line_MHz": 0.793}, "Mo": {"Vzz_1e21_V_per_m2": -9.61, "asymmetry": 0.81, "isotope": "95Mo", "quadrupole_coupling_size_MHz": 5.11, "highest_NQR_line_MHz": 1.39}, "H1": {"Vzz_1e21_V_per_m2": 3.38, "asymmetry": 0.13, "isotope": "2H", "quadrupole_coupling_size_MHz": 0.234, "highest_NQR_line_MHz": 0.183}, "H2": {"Vzz_1e21_V_per_m2": 2.95, "asymmetry": 0.15, "isotope": "2H", "quadrupole_coupling_size_MHz": 0.204, "highest_NQR_line_MHz": 0.161}, "C1": {"Vzz_1e21_V_per_m2": 3.62, "asymmetry": 0.69}, "C2": {"Vzz_1e21_V_per_m2": 3.55, "asymmetry": 0.38}, "O1": {"Vzz_1e21_V_per_m2": 6.21, "asymmetry": 0.47, "isotope": "17O", "quadrupole_coupling_size_MHz": 3.84, "highest_NQR_line_MHz": 1.11}, "O2": {"Vzz_1e21_V_per_m2": 4.97, "asymmetry": 0.15, "isotope": "17O", "quadrupole_coupling_size_MHz": 3.08, "highest_NQR_line_MHz": 0.919}, "O3": {"Vzz_1e21_V_per_m2": 5.16, "asymmetry": 0.11, "isotope": "17O", "quadrupole_coupling_size_MHz": 3.19, "highest_NQR_line_MHz": 0.955}, "O4": {"Vzz_1e21_V_per_m2": -13.2, "asymmetry": 0.64, "isotope": "17O", "quadrupole_coupling_size_MHz": 8.15, "highest_NQR_line_MHz": 2.29}, "O5": {"Vzz_1e21_V_per_m2": 10.2, "asymmetry": 0.34, "isotope": "17O", "quadrupole_coupling_size_MHz": 6.3, "highest_NQR_line_MHz": 1.85}, "O6": {"Vzz_1e21_V_per_m2": 9.69, "asymmetry": 0.87, "isotope": "17O", "quadrupole_coupling_size_MHz": 6.0, "highest_NQR_line_MHz": 1.62}, "O7": {"Vzz_1e21_V_per_m2": -13.5, "asymmetry": 0.26, "isotope": "17O", "quadrupole_coupling_size_MHz": 8.37, "highest_NQR_line_MHz": 2.48}, "O8": {"Vzz_1e21_V_per_m2": -14.8, "asymmetry": 0.0, "isotope": "17O", "quadrupole_coupling_size_MHz": 9.13, "highest_NQR_line_MHz": 2.74}}}, "structure": {"cell": {"a": 7.388, "b": 14.159, "c": 6.459, "beta": 93.45}, "sites": [["K", "4e", 0.1889, 0.1365, 0.3526], ["Mo", "4e", 0.1029, 0.6083, 0.6274], ["H", "4e", 0.2606, 0.68, 0.2641], ["H", "4e", 0.2799, 0.5664, 0.2543], ["C", "4e", 0.4694, 0.6779, 0.7653], ["C", "4e", 0.4927, 0.5694, 0.754], ["O", "2a", 0, 0, 0], ["O", "4e", 0.0401, 0.198, 0.9515], ["O", "4e", 0.0621, 0.5878, 0.8794], ["O", "4e", 0.213, 0.6199, 0.3129], ["O", "4e", 0.3096, 0.7061, 0.6948], ["O", "4e", 0.3547, 0.5263, 0.6722], ["O", "4e", 0.3641, 0.0341, 0.6758], ["O", "4e", 0.4108, 0.2298, 0.6647]], "relaxed_in": "r²SCAN+U+rVV10 (U = 2.7 eV on Mo)", "starting_structure": "a measured one from the Crystallography Open Database"}, "ground_state": {"method": "r²SCAN+U+rVV10", "program": "dft", "energy_above_hull_meV_per_atom": 94, "magnetic_order": "none"}, "notes_on_the_results": {"notes": ["Where the asymmetry is near 1, Vzz's sign and axis say little."]}, "run_times": {"this_property": ["r²SCAN+U+rVV10 single point with electric field gradients (54 atoms, 60 k-points): 42 s on 16 vCPUs (AMD EPYC)."]}}